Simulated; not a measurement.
{"formula": "LiLa2FeO6", "space_group": "R-3", "property": "band gap and magnetic moments under pressure", "method": {"name": "r²SCAN+U (U = 2.5 eV on Fe), from cells of slightly less and more volume with the shape and atoms relaxed, at 0 K", "program": "dft", "known_error": "In our tests of r²SCAN on nine mostly stiff crystals without moments, the gap's dE/d ln V was on average 1.0 eV from the measured one and its dE/dP 7 meV per GPa, though a soft crystal's error per GPa can be many times that, and those tests say nothing of a magnet's slopes."}, "notes": ["The remaining notes are on the crystal's structure and ground state.", "In our tests on oxides, the gap in r²SCAN with a U missed measured ones by 0.5 eV on average, and was about as often too wide as too narrow.", "r²SCAN+U can choose the wrong magnetic order, or give one to a crystal that really has none."], "structure": {"cell": {"a": 5.459, "c": 13.111}, "sites": [["Li", "3a", 0, 0, 0], ["La", "6c", 0, 0, 0.2497], ["Fe", "3b", 0, 0, 0.5], ["O", "18f", 0.0176, 0.4599, 0.2472]], "relaxed_in": "r²SCAN+U (U = 2.5 eV on Fe)", "starting_structure": "a calculated one from the Materials Project"}, "values": {"gap_slope_with_pressure_meV_per_GPa": 18.3, "gap_slope_with_log_volume_eV": -2.33, "least_direct_gap_slope_with_log_volume_eV": -2.51, "log_moment_slope_with_log_volume": 0.46, "hydrostatic_bulk_modulus_GPa": 127}, "ground_state": {"method": "r²SCAN+U", "program": "dft", "energy_above_hull_meV_per_atom": 0, "band_gap_eV": 1.73, "magnetic_order": "antiferromagnetic"}, "notes_on_the_results": {"notes": ["With 2% less and more volume (steps of 0.02 in ln V), and the shape and atoms relaxed, in the same magnetic order, the pressure changes by +2.67 and −2.43 GPa, which is a bulk modulus of 127 GPa. Each 1% of volume changes a by 0.38% and c by 0.25%.", "The r²SCAN+U gap changes by +48 meV when squeezed and by −46 meV when stretched, so dE/d ln V is −2.33 eV and dE/dP is 18.3 meV per GPa.", "The least direct gap changes by +52 meV when squeezed and by −49 meV when stretched, so its dE/d ln V is −2.51 eV and its dE/dP is 19.7 meV per GPa.", "The integral of the spin density's size, which is 0.36 μB per atom, changes by −0.92% when squeezed and by +0.94% when stretched, so d ln m/d ln V is 0.46."]}, "run_times": {"this_property": ["r²SCAN+U relaxation in a fixed cell, 11 runs (20 atoms, 180 k-points, spin-polarised): from 60 s (3 steps) to 1.8 min (5 steps) on 16 vCPUs (AMD EPYC), summing to 14 min.", "r²SCAN+U single point with band energies, 3 runs (20 atoms, 180 k-points, spin-polarised): from 23 s to 29 s (both of those: bands at 94 k-points) on 16 vCPUs (AMD EPYC), summing to 80 s.", "Together these used 4.0 vCPU-hours."]}}